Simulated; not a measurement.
{"formula": "Sr4GaRuO8", "space_group": "Cmmm", "property": "infrared spectrum", "method": {"name": "r²SCAN, from the harmonic vibrations at Γ and the Born charges, with those charges from Berry phases, and with the electronic permittivity in HSE06", "program": "dft", "known_error": "In our tests of r²SCAN on 200 measured infrared and Raman lines of 41 crystals, half of the frequencies were within 1.6% and nine in ten within 7%, soft ones worst, but no intensity was compared with a measurement; none of those tests was on a magnet."}, "notes": ["In our tests HSE06's electronic permittivity was 5% below the measured one in MnO, and 7 to 25% below PBEsol+U's in four oxides.", "By symmetry, the optical modes are 6Ag + 5B1g + 2B2g + 5B3g, seen in Raman spectra alone; 7B1u + 6B2u + 7B3u, seen in infrared spectra alone; and Au, seen in neither.", "Only a few kinds of bond are examined in naming a mode's motion, so it may also stretch others.", "The magnetic order has less symmetry than the atoms, and the modes are averaged over its domains, so any splitting that it causes is left out.", "The lines are at their harmonic, transverse frequencies. Stability away from Γ wasn't calculated. Intensities are areas, averaged over directions and for a mole of the formula as it's written. A relative one has the largest as 100, and is null where symmetry forbids the line. Brackets give the direction of the field that is absorbed. Only the main shares of the kinetic energy are given.", "The remaining notes are on the crystal's structure and ground state.", "r²SCAN can choose the wrong magnetic order, or give one to a crystal that really has none."], "caution": "Some of these results are doubtful; see the notes after them.", "values": {"infrared_active_lines": 20, "strongest_line_cm-1": 638, "its_intensity_km_per_mol": 1685, "total_intensity_km_per_mol": 13351, "highest_polar_longitudinal_frequency_cm-1": 750, "lines": [{"frequency_cm-1": 82, "symmetry": "B3g", "relative_intensity": null, "raman_active": true, "kinetic_energy": "O 54%, Sr 46%"}, {"frequency_cm-1": 102, "symmetry": "B1g", "relative_intensity": null, "raman_active": true, "kinetic_energy": "Sr 66%, O 34%"}, {"frequency_cm-1": 113, "symmetry": "B3u (∥ a)", "relative_intensity": 3, "raman_active": false, "kinetic_energy": "Sr 92%"}, {"frequency_cm-1": 117, "symmetry": "B1g", "relative_intensity": null, "raman_active": true, "kinetic_energy": "Sr 94%"}, {"frequency_cm-1": 118, "symmetry": "B3g", "relative_intensity": null, "raman_active": true, "kinetic_energy": "Sr 95%"}, {"frequency_cm-1": 129, "symmetry": "B1u (∥ c)", "relative_intensity": 15, "raman_active": false, "kinetic_energy": "Sr 79%"}, {"frequency_cm-1": 129, "symmetry": "B2g", "relative_intensity": null, "raman_active": true, "kinetic_energy": "O 100%"}, {"frequency_cm-1": 142, "symmetry": "B2u (∥ b)", "relative_intensity": 0, "raman_active": false, "kinetic_energy": "Sr 92%"}, {"frequency_cm-1": 146, "symmetry": "B3u (∥ a)", "relative_intensity": 34, "raman_active": false, "kinetic_energy": "Sr 48%, O 25%"}, {"frequency_cm-1": 148, "symmetry": "B3g", "relative_intensity": null, "raman_active": true, "kinetic_energy": "Sr 59%, O 41%"}, {"frequency_cm-1": 149, "symmetry": "B1u (∥ c)", "relative_intensity": 22, "raman_active": false, "kinetic_energy": "Sr 59%, O 18%"}, {"frequency_cm-1": 172, "symmetry": "Ag", "relative_intensity": null, "raman_active": true, "kinetic_energy": "Sr 100%"}, {"frequency_cm-1": 200, "symmetry": "B2u (∥ b)", "relative_intensity": 27, "raman_active": false, "kinetic_energy": "Sr 46%, Ru 22%, O 18%"}, {"frequency_cm-1": 203, "symmetry": "B1g", "relative_intensity": null, "raman_active": true, "kinetic_energy": "O 61%, Sr 39%"}, {"frequency_cm-1": 206, "symmetry": "Ag", "relative_intensity": null, "raman_active": true, "kinetic_energy": "Sr 100%"}, {"frequency_cm-1": 226, "symmetry": "B3u (∥ a)", "relative_intensity": 7, "raman_active": false, "kinetic_energy": "O 77%, Ru 17%"}, {"frequency_cm-1": 234, "symmetry": "B2u (∥ b)", "relative_intensity": 0, "raman_active": false, "kinetic_energy": "Ga 57%, Ru 28%"}, {"frequency_cm-1": 239, "symmetry": "B3u (∥ a)", "relative_intensity": 95, "raman_active": false, "kinetic_energy": "Ga 52%, O 46%"}, {"frequency_cm-1": 241, "symmetry": "B1u (∥ c)", "relative_intensity": 93, "raman_active": false, "kinetic_energy": "O 52%, Ga 43%"}, {"frequency_cm-1": 250, "symmetry": "B1u (∥ c)", "relative_intensity": 0, "raman_active": false, "kinetic_energy": "O 58%, Ga 23%, Ru 19%"}, {"frequency_cm-1": 265, "symmetry": "B3g", "relative_intensity": null, "raman_active": true, "kinetic_energy": "O 100%"}, {"frequency_cm-1": 266, "symmetry": "B1g", "relative_intensity": null, "raman_active": true, "kinetic_energy": "O 99%"}, {"frequency_cm-1": 282, "symmetry": "B3u (∥ a)", "relative_intensity": 34, "raman_active": false, "kinetic_energy": "O 91%"}, {"frequency_cm-1": 294, "symmetry": "B1u (∥ c)", "relative_intensity": 43, "raman_active": false, "kinetic_energy": "O 94%"}, {"frequency_cm-1": 305, "symmetry": "Au", "relative_intensity": null, "raman_active": false, "kinetic_energy": "O 100%"}, {"frequency_cm-1": 376, "symmetry": "B2u (∥ b)", "relative_intensity": 98, "raman_active": false, "kinetic_energy": "O 66%, Ru 22%"}, {"frequency_cm-1": 377, "symmetry": "B3u (∥ a)", "relative_intensity": 11, "raman_active": false, "kinetic_energy": "O 50%, Ru 39%"}, {"frequency_cm-1": 377, "symmetry": "B3g", "relative_intensity": null, "raman_active": true, "kinetic_energy": "O 100%"}, {"frequency_cm-1": 384, "symmetry": "B1u (∥ c)", "relative_intensity": 7, "raman_active": false, "kinetic_energy": "O 56%, Ru 32%"}, {"frequency_cm-1": 386, "symmetry": "B1g", "relative_intensity": null, "raman_active": true, "kinetic_energy": "O 100%"}, {"frequency_cm-1": 421, "symmetry": "Ag", "relative_intensity": null, "raman_active": true, "kinetic_energy": "O 100%"}, {"frequency_cm-1": 468, "symmetry": "Ag", "relative_intensity": null, "raman_active": true, "kinetic_energy": "O 100%", "motion": "stretches Ga–O"}, {"frequency_cm-1": 495, "symmetry": "B2u (∥ b)", "relative_intensity": 99, "raman_active": false, "kinetic_energy": "O 94%", "motion": "stretches Ru–O"}, {"frequency_cm-1": 503, "symmetry": "B2u (∥ b)", "relative_intensity": 6, "raman_active": false, "kinetic_energy": "O 93%", "motion": "stretches Ga–O"}, {"frequency_cm-1": 573, "symmetry": "Ag", "relative_intensity": null, "raman_active": true, "kinetic_energy": "O 100%", "motion": "stretches Ru–O"}, {"frequency_cm-1": 600, "symmetry": "B2g", "relative_intensity": null, "raman_active": true, "kinetic_energy": "O 100%", "motion": "stretches Ru–O and Ga–O"}, {"frequency_cm-1": 638, "symmetry": "B3u (∥ a)", "relative_intensity": 100, "raman_active": false, "kinetic_energy": "O 89%", "motion": "stretches Ru–O and Ga–O"}, {"frequency_cm-1": 639, "symmetry": "B1u (∥ c)", "relative_intensity": 99, "raman_active": false, "kinetic_energy": "O 89%", "motion": "stretches Ru–O and Ga–O"}, {"frequency_cm-1": 788, "symmetry": "Ag", "relative_intensity": null, "raman_active": true, "kinetic_energy": "O 100%", "motion": "stretches Ru–O and Ga–O"}]}, "structure": {"cell": {"a": 5.528, "b": 12.47, "c": 5.527}, "sites": [["Sr", "4i", 0, 0.3541, 0], ["Sr", "4j", 0, 0.1432, 0.5], ["Ga", "2a", 0, 0, 0], ["Ru", "2c", 0.5, 0, 0.5], ["O", "4i", 0, 0.1575, 0], ["O", "4j", 0, 0.3404, 0.5], ["O", "8o", 0.2532, 0, 0.254]], "relaxed_in": "r²SCAN", "starting_structure": "a guess, made by putting other elements into another crystal's structure, and relaxing or resizing it with learned potentials"}, "ground_state": {"method": "r²SCAN", "program": "dft", "energy_above_hull_meV_per_atom": 0, "magnetic_order": "antiferromagnetic"}, "notes_on_the_results": {"notes": ["The second strongest line, at 639 cm⁻¹, is 99% as strong as the strongest, so a small error could make them change places.", "The Born charges, as means over directions and each element's atoms, are 2.49 for Sr, 4.29 for Ga, 5.67 for Ru and −2.49 for O. A line's dipole needn't follow from the mean Born charges, since their principal values run from 2.88 to 5.02 for Ga and from −4.41 to −1.43 for O.", "The remaining notes are on the crystal's structure and ground state.", "Without a U, the gap in r²SCAN of a compound with moments on an open d shell can be several times too narrow.", "The ground state leaves out spin–orbit coupling, which is strong on Ru, and can change or remove the moments, and with them the order and any gap."]}, "run_times": {"this_property": ["r²SCAN finite-difference Γ-point phonons with their ground state (28 atoms, 36 k-points, spin-polarised): 9.6 min on 16 vCPUs (Intel Xeon).", "r²SCAN single point with Berry-phase polarisation, 27 runs (28 atoms, 80 k-points, spin-polarised): 12 to 64 s each on 16 vCPUs (AMD EPYC), summing to 19 min.", "HSE06 single point (28 atoms, 12 k-points, spin-polarised): 25 s on 16 vCPUs (AMD EPYC).", "HSE06 DFPT permittivity and Born charges with their ground state (28 atoms, 12 k-points, further k-points of its own for the field's response, spin-polarised): 4.2 min on 32 vCPUs (AMD EPYC).", "Together these used 10 vCPU-hours."]}}